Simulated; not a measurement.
{"formula": "Mn2IrTe6", "space_group": "P-31m", "property": "Bader charges", "method": {"name": "r²SCAN+rVV10, with Bader's analysis of the density", "program": "our DFT code", "known_error": "In our tests on over 100 crystals, our DFT code's and VASP's mean charges of an element differed by 0.01 e in the median, and by about 0.3 e at most, in perchlorates, where our DFT code's match a calculation with all the electrons."}, "notes": ["A Bader charge is not an oxidation state: in a salt it's usually smaller, and in an alloy it also counts how the atoms share the space.", "Our own script averages the atoms' charges, and gives any maximum of the density on a bond between two like atoms of a non-metal or metalloid to those atoms.", "Electrons between the atoms, as in an electride, count as an atom's unless the density has a maximum there.", "The values leave out spin–orbit coupling.", "The remaining notes are on the crystal's structure and ground state.", "r²SCAN+rVV10 can give a metal moments that are too large, or that the real one lacks, and can choose the wrong order."], "values": {"mean_charges_e": {"Mn": 0.83, "Ir": -0.33, "Te": -0.22}, "mean_basin_volumes_Å3": {"Mn": 12.5, "Ir": 20.1, "Te": 31.2}}, "structure": {"cell": {"a": 6.862, "c": 5.694}, "sites": [["Mn", "2c", "1/3", "2/3", 0], ["Ir", "1a", 0, 0, 0], ["Te", "6k", 0.3282, 0, 0.2504]], "relaxed_in": "r²SCAN+rVV10", "starting_structure": "a calculated one from the Alexandria database"}, "ground_state": {"method": "r²SCAN+rVV10", "program": "our DFT code", "energy_above_hull_meV_per_atom": 34, "magnetic_order": "antiferromagnetic"}, "run_times": {"this_property": ["Our DFT code, r²SCAN+rVV10 single point with Bader charges (18 atoms, 320 k-points, spin-polarised): 43 s on 16 vCPUs (AMD EPYC)."]}}